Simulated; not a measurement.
{"formula": "Mo3Re2C", "space_group": "P4_132", "property": "electric field gradients and quadrupole couplings", "method": {"name": "r²SCAN", "program": "dft", "known_error": "In our tests on 74 crystals, 83 quadrupole couplings of various elements lay typically 10% from the measured ones, and within 25% four times in five, though small ones can be far off."}, "notes": ["The gradients are for atoms at rest. Vzz is the tensor's principal value of largest size. A coupling is the size of eQVzz/h, for the isotope's tabulated quadrupole moment Q (Stone, IAEA, INDC(NDS)-0833, 2021). The gradients are calculated with harder PAW data than usual, which can change the gradients at elements other than Re by about a tenth.", "Spin–orbit coupling is left out, which can move the gradients at and beside Re. In our tests it moved some heavy elements' by next to nothing, and Bi's in Bi₂Se₃ by over half."], "caution": "Some of these results are doubtful; see the notes after them.", "values": {"sites": {"Mo": {"Vzz_1e21_V_per_m2": 9.48, "asymmetry": 0.27, "isotope": "95Mo", "quadrupole_coupling_size_MHz": 5.05, "highest_NQR_line_MHz": 1.49}, "Re": {"Vzz_1e21_V_per_m2": 7.87, "asymmetry": 0.0, "Vzz_axis": "along ⟨111⟩", "isotope": "187Re", "quadrupole_coupling_size_MHz": 369, "highest_NQR_line_MHz": 111}, "C": {"Vzz_1e21_V_per_m2": -0.96, "asymmetry": 0.0}}}, "structure": {"cell": {"a": 6.901}, "sites": [["Mo", "12d", 0.125, 0.2061, 0.4561], ["Re", "8c", 0.0686, 0.0686, 0.0686], ["C", "4a", 0.375, 0.375, 0.375]], "relaxed_in": "r²SCAN", "starting_structure": "a calculated one from the Materials Project"}, "ground_state": {"method": "r²SCAN", "program": "dft", "energy_above_hull_meV_per_atom": 82, "magnetic_order": "none"}, "notes_on_the_results": {"notes": ["Among the atoms of Re, Vzz lies along 4 different directions.", "By Löwdin's projections, Re's d orbitals hold 5.88 electrons, and dxy + dx²−y² − (dxz + dyz)/2 − dz² is +0.03, with z along the axis of Vzz. These counts move charge from anions to cations, so they compare only between sites with like neighbours, and to about 0.03 electron. A positive imbalance makes Vzz more positive, but uneven p orbitals, which aren't counted, often outweigh it.", "At Mo and C, a coarser mesh of k-points may change the gradient by up to a quarter, or by 0.04 × 10²¹ V/m² where it is small."]}, "run_times": {"this_property": ["r²SCAN single point with electric field gradients (24 atoms, 9×9×9 k-mesh, 800 eV cutoff): 72 s on 16 vCPUs (AMD EPYC).", "r²SCAN single point with electric field gradients (24 atoms, 7×7×7 k-mesh, 800 eV cutoff): 3.3 min on 4 vCPUs (AMD EPYC).", "r²SCAN single point (24 atoms, 7×7×7 k-mesh): 66 s on 4 vCPUs (AMD EPYC).", "Together these used 37 vCPU-minutes."]}}